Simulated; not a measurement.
{"formula": "SrCu2GeS4", "space_group": "P3_221", "property": "Raman spectrum", "method": {"name": "harmonic modes at Γ, from force constants, Born charges and Raman tensors by perturbation theory in r²SCAN, with Placzek's formula for a powder's areas at 532 nm and 300 K, off resonance", "program": "Our DFT code, with our own scripts for the modes, their symmetries and their areas", "known_error": "In our tests on 40 insulators, half of 110 measured Raman lines were met within 1.4%, and nine in ten within 7%; the line of largest area was the one that is measured strongest in 8 of 10 crystals (whose spectra we took from memory), and no efficiency was set against a measured one."}, "notes": ["Strongest means of largest area. Widths aren't calculated, and a narrow line may stand taller.", "Only a few kinds of bond are examined in naming a mode's motion, so it may also stretch others.", "Copper's filled 3d levels lie too high in r²SCAN, which often makes the gap far too narrow, so the electrons' response may be several times too large.", "Stability away from Γ wasn't calculated.", "The remaining notes are on the crystal's structure and ground state.", "r²SCAN puts Cu's and Ag's filled d levels too high, so such a compound's gap is typically 0.6 to 1.1 eV too narrow, and can close."], "caution": "Some of these results are doubtful; see the notes after them.", "structure": {"cell": {"a": 6.138, "c": 15.208}, "sites": [["Sr", "3a", 0.4454, 0, "2/3"], ["Cu", "6c", 0.0752, 0.4237, 0.5782], ["Ge", "3b", 0.2854, 0, "1/6"], ["S", "6c", 0.0371, 0.5277, 0.948], ["S", "6c", 0.1022, 0.7674, 0.5022]], "relaxed_in": "r²SCAN", "starting_structure": "a measured one from the Crystallography Open Database"}, "values": {"lines_allowed_by_symmetry": 34, "strongest_line_cm-1": 358, "strongest_line_percent_of_area": 54, "strongest_line_efficiency_1e-9_per_cm_per_sr": 8900, "total_efficiency_1e-9_per_cm_per_sr": 16000, "lines": [{"frequency_cm-1": 49, "symmetry": "A1", "area_percent_of_strongest": null, "kinetic_energy_and_motion": "Cu 39%, S 24%, Sr 23%"}, {"frequency_cm-1": 55, "symmetry": "E", "area_percent_of_strongest": "<1", "kinetic_energy_and_motion": "Cu 39%, S 25%, Sr 23%"}, {"frequency_cm-1": 77, "symmetry": "E", "area_percent_of_strongest": "<1", "kinetic_energy_and_motion": "Cu 69%, Sr 19%"}, {"frequency_cm-1": 78, "symmetry": "A1", "area_percent_of_strongest": "<1", "kinetic_energy_and_motion": "Sr 68%, Cu 23%"}, {"frequency_cm-1": 82, "symmetry": "E", "area_percent_of_strongest": "<1", "kinetic_energy_and_motion": "Cu 68%, Sr 22%"}, {"frequency_cm-1": 85, "symmetry": "A1", "area_percent_of_strongest": 3, "kinetic_energy_and_motion": "Cu 92%"}, {"frequency_cm-1": 86, "symmetry": "E", "area_percent_of_strongest": "<1", "kinetic_energy_and_motion": "Sr 66%, Cu 28%"}, {"frequency_cm-1": 96, "symmetry": "A1", "area_percent_of_strongest": "<1", "kinetic_energy_and_motion": "Cu 59%, Ge 23%"}, {"frequency_cm-1": 97, "symmetry": "E", "area_percent_of_strongest": "<1", "kinetic_energy_and_motion": "Cu 39%, Ge 21%, Sr 21%"}, {"frequency_cm-1": 99, "symmetry": "E", "area_percent_of_strongest": "<1", "kinetic_energy_and_motion": "Cu 71%"}, {"frequency_cm-1": 108, "symmetry": "E", "area_percent_of_strongest": 1, "kinetic_energy_and_motion": "Sr 41%, Cu 26%, S 22%"}, {"frequency_cm-1": 114, "symmetry": "E", "area_percent_of_strongest": 4, "kinetic_energy_and_motion": "Cu 59%"}, {"frequency_cm-1": 121, "symmetry": "A1", "area_percent_of_strongest": "<1", "kinetic_energy_and_motion": "S 65%, Cu 32%"}, {"frequency_cm-1": 135, "symmetry": "E", "area_percent_of_strongest": "<1", "kinetic_energy_and_motion": "S 44%, Sr 27%, Cu 23%"}, {"frequency_cm-1": 136, "symmetry": "E", "area_percent_of_strongest": 1, "kinetic_energy_and_motion": "Cu 31%, S 26%, Ge 24%"}, {"frequency_cm-1": 155, "symmetry": "E", "area_percent_of_strongest": "<1", "kinetic_energy_and_motion": "Cu 32%, Ge 30%, S 25%"}, {"frequency_cm-1": 167, "symmetry": "E", "area_percent_of_strongest": 3, "kinetic_energy_and_motion": "S 62%, Cu 22%"}, {"frequency_cm-1": 186, "symmetry": "E", "area_percent_of_strongest": "<1", "kinetic_energy_and_motion": "S 83%"}, {"frequency_cm-1": 189, "symmetry": "A1", "area_percent_of_strongest": "<1", "kinetic_energy_and_motion": "S 57%, Cu 22%, Ge 19%"}, {"frequency_cm-1": 199, "symmetry": "A1", "area_percent_of_strongest": "<1", "kinetic_energy_and_motion": "S 75%"}, {"frequency_cm-1": 203, "symmetry": "E", "area_percent_of_strongest": "<1", "kinetic_energy_and_motion": "S 66%, Ge 18%"}, {"frequency_cm-1": 216, "symmetry": "E", "area_percent_of_strongest": "<1", "kinetic_energy_and_motion": "S 74%, Ge 21%"}, {"frequency_cm-1": 266, "symmetry": "E", "area_percent_of_strongest": "<1", "kinetic_energy_and_motion": "S 91%; stretches Cu–S"}, {"frequency_cm-1": 278, "symmetry": "A1", "area_percent_of_strongest": 18, "kinetic_energy_and_motion": "S 88%; stretches Cu–S"}, {"frequency_cm-1": 280, "symmetry": "E", "area_percent_of_strongest": 5, "kinetic_energy_and_motion": "S 82%; stretches Cu–S"}, {"frequency_cm-1": 283, "symmetry": "A1", "area_percent_of_strongest": 5, "kinetic_energy_and_motion": "S 88%; stretches Cu–S"}, {"frequency_cm-1": 284, "symmetry": "E", "area_percent_of_strongest": 16, "kinetic_energy_and_motion": "S 86%; stretches Cu–S"}, {"frequency_cm-1": 311, "symmetry": "E", "area_percent_of_strongest": 6, "kinetic_energy_and_motion": "S 91%; stretches Cu–S"}, {"frequency_cm-1": 352, "symmetry": "E", "area_percent_of_strongest": 1, "kinetic_energy_and_motion": "S 99%; stretches Ge–S"}, {"frequency_cm-1": 358, "symmetry": "A1", "area_percent_of_strongest": 100, "kinetic_energy_and_motion": "S 99%; stretches Ge–S"}, {"frequency_cm-1": 384, "symmetry": "E", "area_percent_of_strongest": 7, "kinetic_energy_and_motion": "S 75%, Ge 24%; stretches Ge–S"}, {"frequency_cm-1": 396, "symmetry": "A1", "area_percent_of_strongest": 5, "kinetic_energy_and_motion": "S 74%, Ge 26%; stretches Ge–S"}, {"frequency_cm-1": 400, "symmetry": "E", "area_percent_of_strongest": "<1", "kinetic_energy_and_motion": "S 72%, Ge 28%; stretches Ge–S"}, {"frequency_cm-1": 401, "symmetry": "E", "area_percent_of_strongest": "<1", "kinetic_energy_and_motion": "S 76%, Ge 24%; stretches Ge–S"}], "optical_modes_by_where_symmetry_allows_them": {"Raman": "11A1", "infrared": "12A2", "Raman and infrared": "23E"}, "mean_electronic_permittivity": 6.95}, "ground_state": {"method": "r²SCAN", "program": "our DFT code", "energy_above_hull_meV_per_atom": 0, "magnetic_order": "none"}, "notes_on_the_results": {"notes": ["Its lines under 50 cm⁻¹ aren't counted among the strongest, in the shares or in the efficiencies. They lie close to the laser's own line, and their areas go nearly as the inverse square of an unsure frequency. As calculated, and in percent of the strongest line above 50 cm⁻¹, the area is 1 at 49 cm⁻¹.", "In the vibration at 358 cm⁻¹, with the largest move of an atom taken as 0.1 Å, the first-order changes of length include +0.07 to +0.10 Å for Ge–S (2.23 to 2.24 Å long), −0.05 to 0.00 Å for Cu–S (2.29 to 2.34 Å long, and changing most at 2.34) and −0.05 to 0.00 Å for Sr–S (3.11 to 3.20 Å long, and changing most at 3.12).", "For the three strongest lines above 50 cm⁻¹, the sites with at least 15% of the kinetic energy are: S2 (62%) and S1 (38%) in the A1 line at 358 cm⁻¹; S1 (76%) in the A1 line at 278 cm⁻¹; S2 (82%) in the E line at 284 cm⁻¹. An element's sites are numbered in the structure's order.", "With a least direct gap of only 1.55 eV in r²SCAN, the Raman strengths are rough, and in our test a gap of 1.2 eV gave ZnO the wrong strongest line. They grow fast as a gap narrows, so any error in the gap shows in them, and a laser of 2.33 eV that is near the real gap, or above it, gives other strengths, by resonance.", "Polar modes are given at their transverse frequencies, with only the Raman area that is scattered within about 15 cm⁻¹ of those. Their longitudinal and oblique waves scatter at other frequencies, up to 413 cm⁻¹, and are left out of the lines, the total and the shares.", "The remaining notes are on the crystal's structure and ground state.", "The crystal's relaxation began in space group P3_2 with 24 atoms in the primitive cell, and ended within 0.03 Å of the higher symmetry of space group P3_221.", "An estimate puts this formula's other structure higher. It rests on a stored DFT result in ABINIT's r²SCAN, shifted by a fit to the scale of our DFT code's r²SCAN. Only the shift depends on a structure that a learned potential relaxed."]}, "run_times": {"this_property": ["Our DFT code, r²SCAN DFPT Γ-point phonons, permittivity and Born charges with their ground state (24 atoms, 36 k-points, further k-points of its own for the field's response): 4.0 min on 16 vCPUs (Intel Xeon).", "Our DFT code, r²SCAN DFPT Raman tensors and χ⁽²⁾ with their ground state (24 atoms, 32 k-points, 108-point k-mesh for the density and further k-points of its own for the field's response): 71 min on 16 vCPUs (Intel Xeon).", "Together these used 20 vCPU-hours."]}}